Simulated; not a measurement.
{"formula": "EuPu2H8", "space_group": "Immm", "property": "band gap", "method": {"name": "HSE06, without phonons or spin–orbit coupling", "program": "our DFT code", "known_error": "In our tests on three rock-salt chalcogenides of divalent europium, HSE06's gap was 1 to 1.5 eV narrower than the measured one, and we have no test on its other compounds."}, "notes": ["The least direct gap is taken within one spin.", "With divalent europium this gap depends on the code: VASP's is usually about 0.3 eV narrower than our DFT code's.", "HSE06's band edges were sought on its k-mesh, at points where the ground state's bands lie at or near their edges, and where its own levels pointed to a narrower gap. So a place that symmetry doesn't fix is usually taken from those bands, and is only rough.", "HSE06 with spin–orbit coupling isn't set up here for magnets.", "Spin–orbit coupling, which is left out, splits a partly filled f shell, and may change this gap markedly.", "Coordinates of k are in the reciprocal axes of the conventional cell.", "The remaining notes are on the crystal's structure and ground state.", "r²SCAN can make the volume of a compound of divalent Eu 5% too small.", "A partly filled 5f shell has several states in r²SCAN, and a calculation can end in one that is up to 0.1 eV per atom above the lowest, with another gap and another ranking of the magnetic orders. In our tests, r²SCAN's volumes for metals with moments on plutonium ran from 6% too small to 10% too large.", "The ground state's moments on plutonium are the spins alone, without the orbital moments that spin–orbit coupling brings. The real moments on plutonium, and their order, may be quite different, and in many such metals they vanish.", "r²SCAN can give a metal moments that are too large, or that the real one lacks, and can choose the wrong order."], "caution": "Some of these results are doubtful; see the notes after them.", "values": {"band_gap_eV": 0.98, "gap_type": "indirect", "valence_top_at": "near k = (0, 0.2, 1)", "conduction_bottom_at": "near k = (0.33, 0, 1)", "least_direct_gap_eV": 1.28, "least_direct_gap_at": "near k = (0.33, 0, 1)", "band_gap_with_spin_orbit_eV": null}, "structure": {"cell": {"a": 3.813, "b": 5.314, "c": 11.437}, "sites": [["Eu", "2a", 0, 0, 0], ["Pu", "4i", 0, 0, 0.3217], ["H", "4h", 0, 0.2123, 0.5], ["H", "4j", 0.5, 0, 0.1743], ["H", "8l", 0, 0.272, 0.1595]], "relaxed_in": "r²SCAN", "starting_structure": "a guess, made by putting other elements into another crystal's structure, and relaxing or resizing it with learned potentials"}, "ground_state": {"method": "r²SCAN", "program": "our DFT code", "energy_above_hull_meV_per_atom": 1, "band_gap_eV": 0.0, "band_gap_with_spin_orbit_eV": 0.0, "magnetic_order": "ferromagnetic", "kind_of_order_is_decided_in_this_method": false}, "notes_on_the_results": {"notes": ["Both edges belong to the majority spin.", "HSE06's state is the lower of two that were found with the d or f orbitals filled differently, by 9 meV per atom.", "The structure was relaxed as a metal's, since r²SCAN leaves it no gap.", "The remaining notes are on the crystal's structure and ground state.", "The magnetic order is undecided, since the lowest states are too close to rank with confidence.", "r²SCAN puts europium's filled 4f states too high, which often closes a gap, and then makes its magnetic order unreliable. In that functional the crystal's electrons nearly fill whole bands, so the real one may well be a semiconductor. DFT can miss strong correlation in the 5f bands of plutonium, so the real states at the Fermi level may be quite different."]}, "run_times": {"this_property": ["Our DFT code, HSE06 single point with band energies, 2 runs (11 atoms, 135 k-points, bands at 17 k-points, spin-polarised): 5.3 to 5.5 min each on 16 vCPUs (Intel Xeon).", "Our DFT code, PBEsol+U single point, 2 runs (11 atoms, 32 k-points, spin-polarised): 18 to 30 s each on 4 vCPUs (Intel Xeon).", "Our DFT code, PBEsol+U search for the lowest filling of the orbitals (11 atoms, 32 k-points, spin-polarised, light settings): 2.8 min on 4 vCPUs (Intel Xeon).", "Together these used 3.1 vCPU-hours."]}}